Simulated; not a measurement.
{"formula": "Cs2CuBr5", "space_group": "I4mm", "property": "electric field gradients and quadrupole couplings", "method": {"name": "r²SCAN+rVV10", "program": "dft", "known_error": "In our tests on 74 crystals, 83 quadrupole couplings of various elements lay typically 10% from the measured ones, and within 25% four times in five, though small ones can be far off."}, "notes": ["The gradients are for atoms at rest. Vzz is the tensor's principal value of largest size. A coupling is the size of eQVzz/h, for the isotope's tabulated quadrupole moment Q (Stone, IAEA, INDC(NDS)-0833, 2021). A site's number counts its element's sites in the structure's order."], "caution": "The crystal's structure or ground state is in some doubt; see the notes after the results.", "values": {"sites": {"Cs": {"Vzz_1e21_V_per_m2": 5.36, "asymmetry": 0.01, "isotope": "133Cs", "quadrupole_coupling_size_MHz": 0.445, "highest_NQR_line_MHz": 0.095}, "Cu": {"Vzz_1e21_V_per_m2": -13.6, "asymmetry": 0.0, "Vzz_axis": "along c", "isotope": "63Cu", "quadrupole_coupling_size_MHz": 72.6, "highest_NQR_line_MHz": 36.3}, "Br1": {"Vzz_1e21_V_per_m2": 13.5, "asymmetry": 0.0, "isotope": "79Br", "quadrupole_coupling_size_MHz": 101, "highest_NQR_line_MHz": 50.5}, "Br2": {"Vzz_1e21_V_per_m2": 47.5, "asymmetry": 0.18, "isotope": "79Br", "quadrupole_coupling_size_MHz": 354, "highest_NQR_line_MHz": 178}}}, "structure": {"cell": {"a": 7.478, "c": 10.148}, "sites": [["Cs", "4b", 0, 0.5, 0], ["Cu", "2a", 0, 0, 0.2201], ["Br", "2a", 0, 0, 0.9507], ["Br", "8c", 0.223, 0.223, 0.252]], "relaxed_in": "r²SCAN+rVV10", "starting_structure": "a calculated one from the Alexandria database"}, "ground_state": {"method": "r²SCAN+rVV10", "program": "dft", "energy_above_hull_meV_per_atom": 40, "magnetic_order": "none"}, "notes_on_the_results": {"notes": ["By Löwdin's projections, Cu's d orbitals hold 9.49 electrons, and dxy + dx²−y² − (dxz + dyz)/2 − dz² is −0.43, with z along the axis of Vzz. These counts move charge from anions to cations, so they compare only between sites with like neighbours, and to about 0.03 electron. A positive imbalance makes Vzz more positive, but uneven p orbitals, which aren't counted, often outweigh it.", "The remaining notes are on the crystal's structure and ground state.", "In r²SCAN+rVV10, a gap as narrow as this crystal's is often half the real one, or less."]}, "run_times": {"this_property": ["r²SCAN+rVV10 single point with electric field gradients (8 atoms, 5×5×5 k-mesh): 12 s on 4 vCPUs (AMD EPYC).", "r²SCAN+rVV10 single point (8 atoms, 5×5×5 k-mesh): 55 s on 4 vCPUs (Intel Xeon).", "Together these used 4.5 vCPU-minutes."]}}